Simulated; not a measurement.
{"formula": "Ag2SiSe3", "space_group": "P2_1/c", "property": "point defect", "of": {"defect": "P on Si's site"}, "method": {"name": "r²SCAN supercell at one k-point, searched from several starting structures in PBEsol, corrected for its size, and set against HSE06's band edges", "program": "VASP 6.6.1, with our DFT code for the band edges and the permittivity, and pydefect 0.10.1 for the correction"}, "notes": ["Charges from +1 to −1 were calculated, in a supercell of 48 atoms whose images lie 9.8 Å apart. There, at one mean-value k-point, away from Γ, VASP relaxed twelve defect structures with PBEsol, and then, with r²SCAN, the best at each charge that the defect held. A relaxation stops, often at its first step in the second functional, once it is predicted to gain under 4 meV more in the first or 8 meV in the second, and that gain is counted. One that runs out of steps may have up to 50 meV left. The size correction (after Kumagai and Oba) uses a static permittivity of 10.3 to 12.2 by axis.", "Only the nearest neighbours are listed, so longer bonds may be left out.", "The remaining notes are on the crystal's structure and ground state.", "r²SCAN puts Cu's and Ag's filled d levels too high, so such a compound's gap is typically 0.6 to 1.1 eV too narrow, and can close."], "caution": "Some of these results are doubtful; see the notes after them.", "structure": {"cell": {"a": 6.865, "b": 6.967, "c": 13.838, "beta": 117.86}, "sites": [["Ag", "4e", 0.013, 0.1344, 0.3654], ["Ag", "4e", 0.266, 0.5412, 0.7605], ["Si", "4e", 0.341, 0.6551, 0.4993], ["Se", "4e", 0.0387, 0.7473, 0.8476], ["Se", "4e", 0.3448, 0.1772, 0.0239], ["Se", "4e", 0.3874, 0.6964, 0.1523]], "relaxed_in": "r²SCAN", "starting_structure": "a guess, made by putting other elements into another crystal's structure, and relaxing or resizing it with learned potentials"}, "values": {"host_band_gap_eV": 1.68, "stable_charges": [1, -1], "further_charges_may_be_stable": true, "transition_levels": [{"charges": "+1/-1", "above_valence_band_eV": 0.9, "below_conduction_band_eV": 0.78}], "formation_energy_with_fermi_level_at_valence_band_top_eV": {"+1": -0.09, "-1": 1.7}, "formation_energy_with_fermi_level_in_mid_gap_eV": 0.75, "growth_for_these_energies": {"favours_the_defect": "most", "chemical_potentials_from_elements_at_0_K_eV": {"P": -0.05, "Si": -1.12}, "in_equilibrium_with": ["the phases into which the crystal would decompose, in its place", "solid Ag₈SiSe₆ from Alexandria", "solid SiSe₂ (structure by analogy)", "solid Ag₂PSe₃ from the Materials Project"]}}, "ground_state": {"method": "r²SCAN", "program": "our DFT code", "energy_above_hull_meV_per_atom": 18, "magnetic_order": "none"}, "notes_on_the_results": {"notes": ["Aligned by the mean electrostatic potential, HSE06's valence-band top lies 0.39 eV below r²SCAN's, and its conduction-band bottom 0.18 eV above r²SCAN's, whose gap is 1.11 eV with the supercell's settings. Unless it is said below, a deep level stays put while those edges move, so its depth changes by that edge's shift.", "The level (+1/−1) is where those two charges cross, but the charge 0 may be stable between them, since the search for a trapped electron found only one that has at most a quarter of its orbital on any one atom, and whose depth this method can't give. Such a carrier can still be a small polaron that one atom shares with its neighbours. By r²SCAN or r²SCAN+rVV10, with the self-interaction taken out, most that we examined had over two thirds of their orbital on seven atoms. The charge of −1 may not be stable at all, since the state at a charge of 0 may lie lower.", "At a charge of +1, it has 4 Se at 2.20 to 2.30 Å, where Si had 4 Se at 2.24 to 2.34 Å. At a charge of −1, it has 3 Se at 2.23 to 2.35 Å, where Si had 4 Se at 2.24 to 2.34 Å (of which 1 Se is now 4.12 Å away), and lies 1.4 Å off the site, and one Ag atom has moved 1.0 Å towards the defect's site.", "These energies put the crystal 18 meV per atom above its competing phases of other formulas, which is within the functional's error, so it is taken as level with them, which narrows the chemical potentials' range or fixes them.", "These further numbers aren't settled. A state at a charge of 0 isn't counted, since a carrier might trap itself more deeply. If it is counted, then by r²SCAN's own states, at +1, 0 and −1, the metastable (+1/0) lies 0.65 eV below the conduction-band bottom. At a charge of 0 the search for a trapped electron found one that is bound by 0.70 eV, but only 23% of it lies on its leading atom. The distortion that traps the electron costs 0.52 eV, so that its light would peak at 0.47 eV.", "With the Fermi level less than 0.09 eV above the valence-band top its energy is below zero, so it would form until it had pushed the Fermi level back.", "The remaining notes are on the crystal's structure and ground state.", "An estimate puts this formula's other structure higher. It rests on a stored DFT result in our DFT code's r²SCAN+rVV10, shifted by a fit to the scale of our DFT code's r²SCAN. Only the shift depends on a structure that a learned potential relaxed."], "on_the_method": {"known_error": "Twenty donors' levels were 0.15 eV from measured ones on average, but the seven deeper than 0.1 eV were 0.4 off and the worst 1.4; formation energies were 0.5 eV off for Schottky and Frenkel pairs, nearly all in halides, and a like calculation of neutral oxygen vacancies was 0.8 eV off."}}, "run_times": {"this_property": ["Our DFT code, r²SCAN single point (24 atoms, 18 k-points): 22 s on 4 vCPUs (AMD EPYC).", "Our DFT code, HSE06 single point with band energies (24 atoms, 36 k-points, bands at 3 k-points): 8.3 min on 32 vCPUs (AMD EPYC).", "Our DFT code, r²SCAN single point with band energies (24 atoms, 36 k-points, bands at 4 k-points): 13 s on 16 vCPUs (AMD EPYC).", "Our DFT code, r²SCAN DFPT Γ-point phonons, permittivity and Born charges with their ground state (24 atoms, 48 k-points, further k-points of its own for the field's response): 8.9 min on 16 vCPUs (AMD EPYC).", "pydefect, finite-size charge corrections, 19 runs: 2 to 4 s each on 4 vCPUs, summing to 55 s.", "Its runs, timed or not, include those on the perfect crystal, and any on an element, but not those behind its hull of competing phases."]}}